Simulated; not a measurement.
{"formula": "K2YPuSe4", "space_group": "P2/m", "property": "refractive index and optical absorption", "method": {"name": "r²SCAN+rVV10 by independent particles, moved to HSE06's gap, without excitons, local fields, phonons or spin–orbit coupling", "program": "dft", "known_error": "We have no test on magnets, and in our tests on 54 other crystals with direct gaps over 1.2 eV, it missed the refractive index measured below the gap by 3% on average."}, "notes": ["Spin–orbit coupling, which is left out, splits a partly filled f shell, and may change the gap and this spectrum markedly.", "The onsets share the error of HSE06's gap. We have no test on such magnets, and in our tests on four magnetic dioxides of actinides HSE06 missed the measured gap by 0.3 eV on average.", "Coordinates of k are in the reciprocal axes of the conventional cell.", "The remaining notes are on the crystal's structure and ground state.", "A partly filled 5f shell has several states in r²SCAN, and a calculation can end in one that is up to 0.1 eV per atom above the lowest, with another gap and another ranking of the magnetic orders.", "r²SCAN puts the filled 5f levels of plutonium too high and the empty ones too low, so the real gap may be much wider than r²SCAN's.", "r²SCAN+rVV10 can choose the wrong magnetic order, or give one to a crystal that really has none."], "caution": "Some of these results are doubtful; see the notes after them.", "structure": {"cell": {"a": 7.321, "b": 4.252, "c": 7.918, "beta": 108.02}, "sites": [["K", "1a", 0, 0, 0], ["K", "1e", 0.5, 0.5, 0], ["Y", "1f", 0, 0.5, 0.5], ["Pu", "1g", 0.5, 0, 0.5], ["Se", "2m", 0.2318, 0, 0.7085], ["Se", "2n", 0.2588, 0.5, 0.2903]], "relaxed_in": "r²SCAN+rVV10", "starting_structure": "a calculated one from the Alexandria database"}, "values": {"refractive_index_at_long_wavelengths": 2.25, "electronic_permittivity": 5.08, "refractive_index_at_589_nm": 2.44, "refractive_index_at_589_nm_by_polarisation": {"nearly perpendicular to the ab plane": 2.23, "at 4° from a": 2.52, "along b": 2.55}, "birefringence_at_long_wavelengths": 0.189, "birefringence_at_589_nm": 0.32, "abbe_number": null, "onset_of_direct_absorption_at_1_per_μm_eV": 2.21, "onset_above_band_gap_eV": 0.24, "onset_of_direct_absorption_at_10_per_μm_eV": 3.47, "direct_absorption_at_589_nm_per_μm": 0.12, "efficiency_of_an_ideal_solar_cell_0.5_μm_thick_by_direct_absorption_percent": 15.7}, "ground_state": {"method": "r²SCAN+rVV10", "program": "dft", "energy_above_hull_meV_per_atom": 3, "magnetic_order": "ferromagnetic", "kind_of_order_is_decided_in_this_method": false}, "notes_on_the_results": {"notes": ["Every transition is moved up by 1.13 eV, which makes the least direct gap 1.97 eV, as in HSE06. That is also its band gap, to within 0.02 eV.", "The transition across r²SCAN+rVV10's least direct gap, at the zone-boundary point k = (0.5, 0.5, −0.5), is forbidden or nearly so: its Kane energy 2|p|²/m is under 0.01 eV. The first transition at that point whose mean Kane energy is 1 eV or more lies 2.16 eV higher.", "Some polarisation reaches 1 per μm at 2.17 eV, and at 2.66 eV all of them do, a spread of 0.48 eV. The first polarisation lies along b and the last nearly perpendicular to the ab plane, 90° apart. In between, the strongest absorption falls back to 1.9 per μm, at 2.27 eV.", "Up to 9 eV, the mean ε₂, smoothed by 0.1 eV, has peaks of 2.6 at 3.7 eV, 5.4 at 5.1 eV and 7.0 at 8.3 eV.", "Light of 589 nm lies above the direct gap, so the index there is the real part of a complex one, which we haven't tested and which can change fast with the wavelength. The mean index rises by 0.1037 from 656 to 486 nm, for an Abbe number of 13.9, which doesn't count, since the crystal absorbs at or near those wavelengths.", "Sunlight (AM1.5G) offers 15.4 mA/cm² above the band gap of 1.96 eV, of which a film 500 nm thick on a mirror, with no reflection at its front, absorbs 10.3. With only the radiative loss of a perfect absorber with that gap, a film's efficiency would be 15.7%. That is as uncertain as the absorption near the edge.", "The shift exceeds the gap that it corrects, so the strength of the absorption near the edge is uncertain. Where that absorption is strong, the index is uncertain too, even at long wavelengths. In a magnet one shift for all transitions is crude, and those within an ion's own shell, which colour many such crystals, are missing. With Pu, spin–orbit coupling could lower the edge by anything from almost nothing to about 1.2 eV, and no value from this spectrum is corrected for that. If p, d or f levels of Pu form a band edge, spin–orbit coupling mixes them, which can brighten a weak or forbidden transition, though not one that parity forbids, and can shrink the spread between polarisations. r²SCAN+rVV10 misplaces the f levels of Pu, so the transitions from or to them are unreliable.", "The remaining notes are on the crystal's structure and ground state.", "The ground state's moments on plutonium are the spins alone, without the orbital moments that spin–orbit coupling brings. The real moments on plutonium, and their order, may be quite different, or they may vanish.", "The magnetic order is undecided, since the lowest states are too close to rank with confidence."]}, "run_times": {"this_property": ["HSE06 single point with band energies, 2 runs (8 atoms, 45 k-points, bands at 11 k-points, spin-polarised): 4.8 to 9.8 min each on 16 vCPUs (Intel Xeon).", "PBEsol+U single point, 2 runs (8 atoms, 12 k-points, spin-polarised): 13 to 24 s each on 4 vCPUs (Intel Xeon).", "PBEsol+U search for the lowest filling of the orbitals (8 atoms, 12 k-points, spin-polarised, light settings): 48 s on 4 vCPUs (Intel Xeon).", "r²SCAN+rVV10 single point with independent-particle optics, 2 runs (8 atoms, 200 k-points, spin-polarised): 58 s (1 k-point for the optics, 31 empty bands) and 14 min (59 empty bands, k·p interpolation between the k-points) on 16 vCPUs (Intel Xeon).", "Together these used 8.0 vCPU-hours."]}}